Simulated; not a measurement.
{"formula": "TiNbCP", "space_group": "P-3m1", "property": "Bader charges", "method": {"name": "r²SCAN, with Bader's analysis of the density", "program": "our DFT code", "known_error": "In our tests on over 100 crystals, our DFT code's and VASP's mean charges of an element differed by 0.01 e in the median, and by about 0.3 e at most, in perchlorates, where our DFT code's match a calculation with all the electrons."}, "notes": ["Sites are numbered by element in the order of the structure's list, and are given only where an element's atoms differ by 0.05 e or more.", "A Bader charge is not an oxidation state: in a salt it's usually smaller, and in an alloy it also counts how the atoms share the space.", "Our own script averages the atoms' charges, and gives any maximum of the density on a bond between two like atoms of a non-metal or metalloid to those atoms.", "Electrons between the atoms, as in an electride, count as an atom's unless the density has a maximum there."], "values": {"mean_charges_e": {"Ti": 1.63, "Nb": 1.58, "C": -1.91, "P": -1.3}, "charges_of_unlike_sites_e": {"C1": -1.97, "C2": -1.86}, "mean_basin_volumes_Å3": {"Ti": 8.8, "Nb": 11.8, "C": 12.8, "P": 19.1}}, "structure": {"cell": {"a": 3.251, "c": 11.479}, "sites": [["Ti", "2d", "1/3", "2/3", 0.0992], ["Nb", "2d", "1/3", "2/3", 0.3977], ["C", "1a", 0, 0, 0], ["C", "1b", 0, 0, 0.5], ["P", "2d", "1/3", "2/3", 0.7546]], "relaxed_in": "r²SCAN", "starting_structure": "a calculated one from the Open Quantum Materials Database"}, "ground_state": {"method": "r²SCAN", "program": "our DFT code", "energy_above_hull_meV_per_atom": 13, "magnetic_order": "none"}, "run_times": {"this_property": ["Our DFT code, r²SCAN single point with Bader charges (8 atoms, 972 k-points): 23 s on 4 vCPUs (Intel Xeon)."]}}